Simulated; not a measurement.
{"formula": "Gd3O4Cl", "space_group": "Cmcm", "property": "altermagnetism and spin splitting", "method": {"name": "r²SCAN", "program": "dft", "known_error": "Its classing of a given order agreed with a second analysis for all 137 antiferromagnets in our tests, so it is as sure as the calculated order and structure."}, "notes": ["The remaining notes are on the crystal's structure and ground state.", "The gap in r²SCAN is typically 20 to 30% too narrow, by our tests.", "r²SCAN can choose the wrong magnetic order, or give one to a crystal that really has none."], "structure": {"cell": {"a": 4.065, "b": 11.839, "c": 11.799}, "sites": [["Gd", "4c", 0, 0.3746, 0.25], ["Gd", "8f", 0, 0.3235, 0.6006], ["O", "4c", 0, 0.5591, 0.25], ["O", "4c", 0, 0.7977, 0.25], ["O", "8f", 0, 0.2658, 0.0889], ["Cl", "4a", 0, 0, 0]], "relaxed_in": "r²SCAN", "starting_structure": "a calculated one, made by putting other elements into a structure from the Materials Project or the Crystallography Open Database and relaxing it with the learned potential PET-OMat"}, "values": {"is_altermagnet": false, "largest_spin_moment_within_a_sphere_μB": 6.84, "best_other_order_less_best_altermagnet_meV_per_magnetic_atom": -2.5}, "ground_state": {"method": "r²SCAN", "program": "dft", "energy_above_hull_meV_per_atom": 8, "magnetic_order": "antiferromagnetic"}, "notes_on_the_results": {"notes": ["In the calculated order, spins are parallel out to 3.52 Å, and opposed in all of the Gd1–Gd2 pairs at 3.57 Å and in all of the Gd2–Gd2 pairs at 3.58 Å. An element's sites are numbered as they come in the structure. The real crystal's pattern can be another.", "It isn't an altermagnet, since an inversion takes one spin's atoms to the other's, which makes the two spins' bands the same at every k-point. Of the orders that were searched, the best altermagnet lies 2.5 meV per Gd higher. That compares the best order of each sort on the structure and k-points of the search's rougher runs, and so leaves out what each gains by relaxing."]}}